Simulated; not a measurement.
{"formula": "PdAu3", "space_group": "I4/mmm", "property": "plasma frequency and Fermi velocity", "method": {"name": "r²SCAN", "program": "The DFT code and BoltzTraP2 26.3.1", "known_error": "In our tests on 28 metals, its plasma frequencies missed the measured ones by 13% in the median and were mostly too high, most of all in the magnets Fe and FeSn, at 1.7 and 2.6 times the measured."}, "notes": ["BoltzTraP2 interpolated the bands from 301 irreducible k-points. The sums over the Fermi surface are at 300 K, without spin–orbit coupling. The plasma frequency is Drude's, unscreened. All electrons are taken to have one mean free path λ, which isn't calculated. Correlations that make electrons heavier are left out."], "structure": {"cell": {"a": 4.129, "c": 7.894}, "sites": [["Pd", "2a", 0, 0, 0], ["Au", "2b", 0, 0, 0.5], ["Au", "4d", 0, 0.5, 0.25]], "relaxed_in": "r²SCAN", "starting_structure": "a calculated one from the Materials Project"}, "values": {"plasma_frequency_eV": 7.13, "rms_fermi_velocity_1e5_m_per_s": 10.6, "resistivity_times_mean_free_path_1e-16_ohm_m2": 10.7, "lowest_plasma_frequency_eV": 7.03, "highest_plasma_frequency_eV": 7.32, "resistivity_times_mean_free_path_along_best_axis_1e-16_ohm_m2": 10.1, "resistivity_times_mean_free_path_along_worst_axis_1e-16_ohm_m2": 11.1}, "ground_state": {"method": "r²SCAN", "program": "dft", "energy_above_hull_meV_per_atom": 0, "magnetic_order": "none"}, "notes_on_the_results": {"notes": ["The plasma frequency is 7.03 eV in the ab plane and 7.32 along c, with a root mean square of 7.13. On their own k-mesh, these sums have 0.29 states per eV and atom at the Fermi level.", "The resistivity times λ is 11.1 × 10⁻¹⁶ Ω m² in the ab plane and 10.1 along c, with a harmonic mean of 10.7."]}, "run_times": {"this_property": ["r²SCAN single point with band energies, 3 runs (4 atoms, 800 k-points): from 11 s (bands at 105 k-points) to 19 s (bands at 320 k-points) on 4 vCPUs (AMD EPYC), summing to 46 s.", "BoltzTraP2, band interpolation and Boltzmann transport, 2 runs (4 atoms, 3 bands): 8 s (301 irreducible k-points) and 10 s (105 irreducible k-points) on 4 vCPUs (AMD EPYC).", "Together these used 4.3 vCPU-minutes."]}}